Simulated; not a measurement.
{"formula": "Li3Sc3SiS8", "space_group": "R-3m", "property": "relaxed structure and formation energy", "method": {"name": "r²SCAN", "program": "dft", "known_error": "On compounds other than oxides and halides in our tests, it missed measured formation enthalpies by 0.06 eV per atom and volumes by 1.6% on average. Its competing phases and elements may have used any of our builds. Put on one zero, their energies agreed within 0.13 meV per atom in nine of ten, but about one magnetic run in fifty ended in another state."}, "notes": ["A learned potential took the relaxation's first steps, and DFT finished it. No distortion of lower symmetry was looked for, except any that an order of spins or orbitals brings, so the crystal may be unstable against one.", "The hull is built from a list of measured and predicted phases of these elements, in the same method. Most of those were relaxed by a learned potential and then loosely by DFT, which in a few left the potential's cell as it was.", "In our tests the cohesive energies of 22 transition metals missed by 0.4 eV per atom on average, and a compound carries its elements' errors in proportion.", "A label such as S1 counts that element's sites, in the structure's order.", "Our list of phases has no other structure of this formula, so none was compared."], "values": {"formation_energy_eV_per_atom": -1.707, "energy_above_hull_meV_per_atom": 63, "cohesive_energy_eV_per_atom": 4.71, "band_gap_eV": 1.02, "gap_is_direct": true, "least_direct_gap_eV": 1.02, "density_g_per_cm3": 2.63, "volume_Å3_per_atom": 18.55, "magnetic_order": "none", "dimensions_of_bonding": 3, "is_polar": false, "nearest_neighbours_Å": {"Si–S": 2.35, "Sc–S": 2.55, "Li–S": 2.62}, "neighbours": {"Li": "6 S (4 at 2.62 and 2 at 2.63 Å) [LiS₆ octahedron, angles 79 to 101°]", "Sc": "6 S (2 at 2.55 and 4 at 2.59 Å) [ScS₆ octahedron, angles 80 to 100°]", "Si": "6 S at 2.35 Å [SiS₆ octahedron]", "S1": "3 Sc at 2.55 Å and 3 Li at 2.63 Å", "S2": "1 Si at 2.35 Å, 2 Sc at 2.59 Å and 2 Li at 2.62 Å"}, "shortest_distances_of_other_pairs_Å": {"Li–Li": 3.64, "Sc–Sc": 3.64, "Sc–Si": 3.64, "Li–Sc": 3.69, "Li–Si": 3.69}, "lowest_mixture_of_other_formulas": [{"formula": "LiScS2", "space_group": "R-3m", "share_of_atoms": 0.8, "formation_energy_eV_per_atom": -2.023, "structure_is_from": "the Materials Project"}, {"formula": "SiS2", "space_group": "Ibam", "share_of_atoms": 0.2, "formation_energy_eV_per_atom": -0.759, "structure_is_from": "the Materials Project"}], "energy_above_that_mixture_meV_per_atom": 63}, "structure": {"cell": {"a": 7.274, "c": 18.219}, "sites": [["Li", "9d", 0.5, 0, 0.5], ["Sc", "9e", 0.5, 0, 0], ["Si", "3a", 0, 0, 0], ["S", "6c", 0, 0, 0.2537], ["S", "18h", 0.1519, 0.8481, 0.0748]], "relaxed_in": "r²SCAN", "before_relaxation": {"source": "a calculated one from the Alexandria database", "space_group": "R-3m", "cell": {"a": 7.288, "c": 18.302}, "sites": [["Li", "9d", 0.5, 0, 0.5], ["Sc", "9e", 0.5, 0, 0], ["Si", "3a", 0, 0, 0], ["S", "6c", 0, 0, 0.2535], ["S", "18h", 0.1517, 0.8483, 0.0749]]}}, "notes_on_the_results": {"notes": ["Through its 6 S, Li shares edges with 4 Li, 4 Sc and 2 Si, and corners with 6 Sc. Through its 6 S, Sc shares edges with 4 Li, 4 Sc and 2 Si, and corners with 6 Li. Through its 6 S, Si shares edges with 6 Li and 6 Sc.", "The formation energy is relative to bcc Li, hcp Sc (ferromagnetic in r²SCAN, unlike the real metal; the moments lower that metal by about 40 meV per Sc atom), diamond Si and orthorhombic S₈.", "No moments survive from a start with parallel spins.", "The band gap is direct, at Γ.", "At its size, the gap in r²SCAN is typically 20 to 40% too narrow, by our tests, and can be under half the real one."]}, "run_times": {"relaxation_and_ground_state": ["The learned potential PET-MAD, first guess at the structure, which DFT may not use (15 atoms): 15 s on 4 vCPUs (Intel Xeon).", "r²SCAN single point, 2 runs (15 atoms): 10 s (5×5×5 k-mesh) and 16 s (50 k-points, spin-polarised) on 4 vCPUs (Intel Xeon).", "r²SCAN relaxation (15 atoms, 4×4×4 k-mesh, 4 steps): 13 s on 4 vCPUs (Intel Xeon).", "r²SCAN single point with band energies, 2 runs (15 atoms, 50 k-points): 6 s (bands at 3 k-points) and 10 s (bands at 32 k-points) on 4 vCPUs (Intel Xeon).", "Together these used 4.7 vCPU-minutes."]}}